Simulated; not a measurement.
{"formula": "Zn2SnO4", "space_group": "P4_122", "property": "a dopant's or impurity's charge states, levels and formation energy", "of": {"defect": "Ti on Sn's site"}, "series": ["Guests on Sn's site in Zn2SnO4 (P4_122)", "Ti on Sn's site in different crystals"], "results": {"r²SCAN": {"method": {"name": "r²SCAN supercell at one k-point, searched from several starting structures in PBEsol, corrected for its size, and set against HSE06's band edges, with the energies of the states that are stable or nearly so from a larger supercell of 280 atoms", "program": "VASP 6.6.1 for the supercells and the alignment of the band edges, and our DFT code for the host's permittivities, gap in HSE06 and competing phases, with our own scripts for the search, the relaxations and the size correction", "known_error": "As it's run here, against 45 measured levels of 3d metals on a site (19 in Si or Ge), this method was 0.21 eV off on average, or 17% of the gap (101% at worst), and mostly too high, where guessing mid-gap is 24% off. Any that it didn't find in the gap (8) count as at its edge. That missed our pass mark, since it often mistook the change from one guest to another. As it's run here, 30 levels of 3d metals were 0.19 eV from measured ones on average, or 22% of their mean depth, and mostly too high. Any that it didn't find in the gap (1) count as at its edge. The tests of the method as it's run here weren't blind: the calculation, and our rules for which values count, were refined after results on those cases had been seen, though nothing was fitted to them. With earlier builds and no larger supercell, a blind test passed our mark on 28 levels of Ti to Cu, nearly all in tetrahedral semiconductors, whose depths were 0.18 eV from measured ones on average (21% of the mean depth), though both in gaps of over 3.5 eV were 0.8 eV too high. Formation energies were checked only for 8 interstitial 3d metals in Si, and were 0.43 eV (16%) from measured ones on average, and mostly too low.", "formation_energies": "They are VASP's, all lowered by 0.02 eV, which is our DFT code's difference from it on single points at a charge of 0, each with its own elements. That is because VASP's PAW files here are lighter."}, "values": {"host_band_gap_in_HSE06_eV": 3.27, "stable_charges": [0], "transition_levels": [], "formation_energy_with_fermi_level_at_valence_band_top_eV": {"0": 0.2}, "formation_energy_with_fermi_level_in_mid_gap_eV": 0.2, "growth_for_these_energies": {"favours_the_defect": "most", "chemical_potentials_from_elements_at_0_K_eV": {"Ti": -7.87, "Sn": -3.41}, "in_equilibrium_with": ["the phases into which the crystal would decompose, in its place", "solid ZnO from the Materials Project", "solid SnO₂ from the Materials Project", "solid Zn₂Ti₃O₈ from the Materials Project"]}}, "bader_charges": {"method": "Bader's partition of r²SCAN's density in our DFT code, on VASP's structures and spins, in units of e. They are usually much smaller than formal charges.", "by_the_cell's_charge": {"0": {"guest": 2.34, "atom_that_it_replaces": 2.53, "nearest_neighbours": [{"element": "O", "count": 6, "mean_charge": -1.28, "in_the_perfect_crystal": -1.31}]}}}, "second_code": {"method": "Our DFT code repeated the stable states in r²SCAN as single points on VASP's structures and spins, with its own PAW files and its own energies of the elements. It then searched each for a lower electronic state, with the spin free and the atoms held. The structures, the band edges, any change in a larger supercell and any hydrogen-like estimate are taken from the first calculation, so those aren't checked. For a localised carrier only the closed shell at its structure was repeated, since its energy is taken from that.", "formation_energy_from_the_elements_in_mid_gap": {"VASP_eV": -4.25, "dft_eV": -4.26, "difference_as_percent": -0.4}, "search_by_charge": {"0": "It found no state more than 0.05 eV lower."}}}, "HSE06": {"method": {"name": "HSE06 supercell at one k-point, with the atoms relaxed from where r²SCAN left them after a search in PBEsol, and also from where the other hybrid did, and corrected for its size, with r²SCAN's changes of energy in a larger supercell of 280 atoms", "program": "Our DFT code, after the semilocal runs in VASP 6.6.1, with our own scripts for the search, the relaxations and the size correction", "known_error": "As it's run here, against 45 measured levels of 3d metals on a site (19 in Si or Ge), this method was 0.18 eV off on average, or 16% of the gap (101% at worst), where guessing mid-gap is 24% off. Any that it didn't find in the gap (7) count as at its edge. That missed our pass mark, since it often mistook the change from one guest to another. As it's run here, 30 levels of 3d metals were 0.18 eV from measured ones on average, or 21% of their mean depth. Any that it didn't find in the gap (5) count as at its edge. The tests of the method as it's run here weren't blind: the calculation, and our rules for which values count, were refined after results on those cases had been seen, though nothing was fitted to them."}, "values": {"stable_charges": null, "transition_levels": null}}, "DD-RSH-CAM": {"method": {"name": "DD-RSH-CAM supercell at one k-point, with the atoms relaxed from where r²SCAN left them after a search in PBEsol, and corrected for its size, with r²SCAN's changes of energy in a larger supercell of 280 atoms", "program": "Our DFT code, after the semilocal runs in VASP 6.6.1, with our own scripts for the search, the relaxations and the size correction", "known_error": "As it's run here, against 42 measured levels of 3d metals on a site (19 in Si or Ge), this method was 0.23 eV off on average, or 19% of the gap (89% at worst), where guessing mid-gap is 24% off. Any that it didn't find in the gap (7) count as at its edge. That missed our pass mark, since it often mistook the change from one guest to another. It gave no value for 3 more. As it's run here, 27 levels of 3d metals were 0.44 eV from measured ones on average, or 51% of their mean depth. We count that as a miss. Any that it didn't find in the gap (7) count as at its edge. It gave no value for 3 more, which may be the harder ones. The tests of the method as it's run here weren't blind: the calculation, and our rules for which values count, were refined after results on those cases had been seen, though nothing was fitted to them."}, "values": {"host_band_gap_eV": 4.78, "stable_charges": null, "transition_levels": [{"charges": "+2/0", "above_valence_band_eV": null, "below_conduction_band_eV": null}]}}}, "agreement": "This defect has settled charges or levels only in r²SCAN, so no other functional confirms them.", "formation_energy_from_the_elements_in_mid_gap": {"about": "The guest comes from its element at 0 K, and any atom that it replaces returns to its own, so no compound limits their chemical potentials. The Fermi level is in the middle of HSE06's gap, and each method has its own lowest charge there. The elements have r²SCAN's structures and magnetic orders in each method, but for weak moments and moves worth under 0.05 eV, and any change that r²SCAN found in a larger supercell is added in each. Unless it's noted otherwise, the r²SCAN and rev-vdW-DF2 values are VASP's, shifted by our DFT code's difference from it on single points in r²SCAN. The HSE06 value comes from the same code and supercells as its levels, with no dispersion forces. The rev-vdW-DF2 value comes from single points in VASP on r²SCAN's structures and spins, at each charge within 0.5 eV of the lowest in r²SCAN. HSE06's and rev-vdW-DF2's formation energies haven't been checked against measurements.", "r²SCAN": {"program": "VASP, shifted towards our DFT code", "charge": 0, "energy_eV": -4.26}, "HSE06": {"no_value": "It isn't settled in this method."}, "rev-vdW-DF2": {"program": "VASP, shifted towards our DFT code", "charge": 0, "energy_eV": -4.18}, "agreement": {"on_the_sign": "they agree", "spread_eV": 0.08, "spread_as_percent_of_the_mean_size": 2}}, "explaining_quantities": {"about": "These are for the first supercell, and the charges that came out stable, except those whose energy is only an estimate. Each functional relaxes from the last one's structure, and stops once it's predicted to gain under 8 meV more (16 in r²SCAN, after its first step), so distances may be a few hundredths of an Å off its own minimum, or still the last one's. One k-point can split bonds that should be equal, by as much as 6% for a soft centre in a narrow gap, and so a splitting of that size doesn't show a real distortion. A guest's move off its site may be false too. Orbitals are Kohn–Sham ones at the supercell's one k-point, which misses the band edges, and count from that functional's own valence-band top with no correction for the cell's charge, so they aren't transition levels. The nearest atoms needn't all be bonded.", "host_band_edges_on_r²SCAN's_structure_with_the_mean_potentials_aligned": {"r²SCAN": {"valence_band_top_eV": 0.0, "conduction_band_bottom_eV": 2.01}, "HSE06": {"valence_band_top_eV": -0.96, "conduction_band_bottom_eV": 2.31}}, "host_static_permittivity_in_r²SCAN_principal_values": [10.9, 10.9, 10.9], "r²SCAN": {"moments_and_shares": "within VASP's atomic spheres", "nearest_atoms_of_the_replaced_atom_Å": {"O": [2.04, 2.04, 2.08, 2.08, 2.11, 2.11]}, "by_charge": {"+1": {"is_settled": false, "nearest_atoms_Å": {"O": [1.84, 1.88, 1.99, 1.99, 2.1, 2.25]}, "guest_off_its_site_Å": 0.16, "largest_move_of_a_host_atom_Å": 0.14, "percent_of_the_trapped_carrier_on_the_guest": 0}, "0": {"nearest_atoms_Å": {"O": [1.88, 1.89, 1.99, 2.0, 2.12, 2.13]}, "guest_off_its_site_Å": 0.09, "largest_move_of_a_host_atom_Å": 0.12, "the_cell's_moment_μB": 0, "highest_filled_orbital": {"eV": -0.01, "percent_on_the_guest": 0}, "lowest_empty_orbital": {"eV": 2.78, "percent_on_the_guest": 1}}}}, "HSE06": {"moments_and_shares": "Hirshfeld's and Voronoi's, in our DFT code", "nearest_atoms_of_the_replaced_atom_Å": {"O": [2.03, 2.03, 2.07, 2.07, 2.1, 2.1]}, "by_charge": {"+2": {"is_settled": false, "nearest_atoms_Å": {"O": [1.87, 1.87, 1.97, 1.97, 2.01, 2.01]}, "guest_off_its_site_Å": 0.29, "largest_move_of_a_host_atom_Å": 0.79, "the_cell's_moment_μB": 0, "highest_filled_orbital": {"eV": -0.04, "percent_on_the_guest": 0}, "lowest_empty_orbital": {"eV": 3.92, "percent_on_the_guest": 3}}, "0": {"is_settled": false, "nearest_atoms_Å": {"O": [1.86, 1.86, 1.98, 1.99, 2.12, 2.12]}, "guest_off_its_site_Å": 0.1, "largest_move_of_a_host_atom_Å": 0.12, "the_cell's_moment_μB": 0, "highest_filled_orbital": {"eV": 0.02, "percent_on_the_guest": 0}, "lowest_empty_orbital": {"eV": 4.08, "percent_on_the_guest": 0}}}}, "DD-RSH-CAM": {"moments_and_shares": "Hirshfeld's and Voronoi's, in our DFT code", "nearest_atoms_of_the_replaced_atom_Å": {"O": [2.01, 2.02, 2.06, 2.06, 2.09, 2.09]}, "by_charge": {"+2": {"is_settled": false, "nearest_atoms_Å": {"O": [1.86, 1.86, 1.96, 1.96, 1.99, 1.99]}, "guest_off_its_site_Å": 0.28, "largest_move_of_a_host_atom_Å": 0.79, "the_cell's_moment_μB": 0, "highest_filled_orbital": {"eV": -0.04, "percent_on_the_guest": 0}, "lowest_empty_orbital": {"eV": 5.42, "percent_on_the_guest": 2}}, "0": {"is_settled": false, "nearest_atoms_Å": {"O": [1.86, 1.86, 1.97, 1.98, 2.1, 2.11]}, "guest_off_its_site_Å": 0.08, "largest_move_of_a_host_atom_Å": 0.12, "the_cell's_moment_μB": 0, "highest_filled_orbital": {"eV": 0.03, "percent_on_the_guest": 0}, "lowest_empty_orbital": {"eV": 5.58, "percent_on_the_guest": 0}}}}}, "structure": {"host": {"relaxed_in": "r²SCAN", "relaxed_by": "our DFT code", "cell": {"a": 6.133, "c": 8.615}, "sites": [["Zn", "4a", 0, 0.225, 0], ["Zn", "4c", 0.2538, 0.2538, 0.375], ["Sn", "4b", 0.5, 0.2339, 0], ["O", "8d", 0.0103, 0.2554, 0.7561], ["O", "8d", 0.2574, 0.4776, 0.9901]], "starting_structure": "a calculated one from the Alexandria database"}, "defect_in_r²SCAN": {"supercell_vectors_Å": [[6.133, 6.133, -8.615], [6.133, -6.133, -8.615], [-6.133, 6.133, -8.615]], "the_16_nearest_atoms_from_the_guest_by_charge_Å": {"+1, not settled": [["O", -1.38, -1.22, 0.02], ["O", 1.46, -1.18, -0.01], ["O", -0.06, 0.28, -1.97], ["O", 0.16, 0.31, 1.96], ["O", -1.35, 1.61, -0.06], ["O", 1.6, 1.57, 0.04], ["Zn", -3.0, 0.12, 0.02], ["Zn", -1.63, -1.28, -2.17], ["Zn", 1.69, -1.29, 2.13], ["Zn", 3.07, 0.2, -0.02], ["Sn", -1.54, 1.78, -2.1], ["Sn", 1.63, 1.79, 2.12], ["Zn", -1.47, -2.89, 1.1], ["Zn", 1.55, -2.86, -1.1], ["Zn", -1.45, 0.28, 3.2], ["Zn", 1.52, 0.28, -3.2]], "0": [["O", 1.41, -1.25, -0.01], ["O", -1.41, -1.25, 0.01], ["O", -0.1, 0.23, -1.98], ["O", 0.1, 0.23, 1.99], ["O", 1.45, 1.55, 0.07], ["O", -1.46, 1.55, -0.06], ["Zn", 1.65, -1.34, 2.15], ["Zn", -1.67, -1.35, -2.14], ["Zn", 3.03, 0.05, -0.02], ["Zn", -3.03, 0.06, 0.04], ["Sn", -1.6, 1.72, -2.1], ["Sn", 1.59, 1.72, 2.11], ["Zn", 1.5, -2.92, -1.08], ["Zn", -1.51, -2.92, 1.1], ["Zn", 1.5, 0.21, -3.2], ["Zn", -1.5, 0.21, 3.21]]}}}, "notes": {"on all the methods": ["Charges from +2 to −2 were calculated, in a supercell of 112 atoms whose images lie 12.2 Å apart. There, at one mean-value k-point, away from Γ, VASP relaxed 44 defect structures with PBEsol, and then, with r²SCAN, the best at each charge that the defect held. A relaxation stops, often at its first step in the second functional, once it is predicted to gain under 4 meV more in the first or 8 meV in the second (16 after its first step), and that gain is counted. One that runs out of steps may have up to 50 meV left. The size correction (after Kumagai and Oba) uses a static permittivity of 10.9. Of the structures in PBEsol, 16 began from random distortions, at charges of +2 and 0, and twelve of these came to no usable end. Where PBEsol left other forms near the best there, the lowest few were relaxed in r²SCAN too. That stage found no clearly lower state that is counted.", "An electron that might trap itself beside it wasn't sought.", "Every value leaves out spin–orbit coupling, which in r²SCAN hardly changes the host's gap.", "The host was relaxed with its symmetry kept. On a coarser k-mesh that both codes took, VASP's gap with the supercell's PAW files differs from our DFT code's in HSE06 by −0.052 eV (−1.6%), and in DD-RSH-CAM by −0.070 eV (−1.5%). The conduction-band bottom is set by our DFT code's gap, so depths below it from VASP's cells would change by as much against VASP's own.", "DD-RSH-CAM's share of exact exchange comes from the electronic permittivity in r²SCAN, and wasn't made self-consistent. Fitted to the screening in the random-phase approximation on r²SCAN's bands, its inverse range is 1.46 Å⁻¹.", "The search can still miss a lower structure. In 91 settled defects of a random sample, twelve further random starting structures at each charge that they held lowered the least energy at some Fermi level by over 0.1 eV in 11, in r²SCAN's first supercell. The median of those falls was 0.4 eV (17% of the gap), and the largest 1.9 eV. Counting unstable charges too, 27 of 424 states fell by over 0.1 eV. This record's values include no such further random structures.", "To scale any error here, 0.1 eV is 3.1% of this crystal's gap in HSE06. The tests and other runs of ours that the methods' notes cite mostly used earlier builds of the programs."], "on r²SCAN": ["Aligned by the mean electrostatic potential, HSE06's valence-band top lies 0.96 eV below r²SCAN's, and its conduction-band bottom 0.30 eV above r²SCAN's, whose gap is 2.01 eV with the supercell's settings. Unless it is said below, a deep level stays put while those edges move, so its depth changes by that edge's shift.", "With r²SCAN, VASP also relaxed the states that are stable or nearly so in a larger supercell, of 280 atoms whose images lie 16.2 Å apart, and corrected them likewise. That changed their energies by −0.03 eV at +2, −0.01 eV at +1 with the hole trapped and 0.00 eV at 0. The results include those changes, while the structures and the relaxation that follows a capture are the first cell's. Any other charge takes the change of the nearest one that was repeated without a trapped carrier. Counting from the valence-band top, the first cell alone gave (+1/0) at 0.53 eV. Not all of that is settled.", "At a charge of 0, it has 6 O at 1.88 to 2.13 Å, where Sn had 6 O at 2.03 to 2.11 Å. At a charge of +1 the defect has the localised hole. 31% of its orbital is on one Zn, with 53% in all on four O nearby. The Zn's 6 bonds to O, of 2.07 to 2.23 Å, change by between −0.16 and +0.03 Å.", "At a charge of +2 it or the atoms near it can rearrange, but the best such structure that was found misses being stable by 0.01 eV where it comes nearest: it has 6 O at 1.89 to 2.03 Å, where Sn had 6 O at 2.03 to 2.11 Å, and lies 0.3 Å off the site, and 2 O atoms have moved 0.8 Å off their sites, and two O have formed a bond of 1.51 Å.", "These energies put the crystal 7 meV per atom above its competing phases of other formulas, which is within the functional's error, so it is taken as level with them, which narrows the chemical potentials' range or fixes them.", "The following capture's numbers are only for information, and aren't settled, since the energy of one of its two charges isn't. At a charge of +1 the defect can capture an electron from the conduction-band bottom, which frees 2.73 eV. The atoms then move, by 1.7 amu^½ Å in mass-weighted distance, and give 0.67 eV to phonons, so the emission peaks at 2.06 eV. Of that relaxation, 0.26 eV is the correction for the cell's size, mostly for the ions' polarisation beyond it. The motion and its forces are only those within the cell. By the forces that set off that motion, the phonons' mean energy is 61 meV, and so the Huang–Rhys factor is 11. That makes the band 0.48 eV wide at half its height in the cold, and 0.53 eV at 300 K. The two states' parabolas cross 1.6 eV up, which is the classical barrier to capture without light. Any error in HSE06's gap passes into these energies.", "Where Ti has a partly filled d or f shell, its levels are less sure, since r²SCAN misplaces such a shell.", "A hole traps itself beside it by 0.54 eV, and in the perfect crystal by 0.42 eV, so the defect hardly binds it, and the energy and levels at a charge of +1 aren't counted.", "These numbers aren't settled, and are only for information. With the Fermi level at the valence-band top, the formation energy came out at −0.33 eV at a charge of +2 and −0.34 eV at +1. A localised carrier's energy is from an orbital of the distorted cell without it, and moves with its band edge from r²SCAN to HSE06. Counted from the valence-band top, the runs put the level (+1/0) at 0.54 eV.", "O₂ is taken as no richer than at 1000 K and 1 bar, and all else is at 0 K.", "In GaN, two holes that spread as far over their neighbours as this one still came out about 0.2 eV too deep, or 6% of its gap, in the larger supercell. HSE06 often makes so wide a gap too narrow, by a few tenths of an eV or, in the widest, by over 2 eV, so levels may lie further from one edge or both than is given, and one just inside the true gap may be missed. The edges' error also passes into the formation energies of charged states, and of those with a shallow or localised carrier.", "The chemical potentials rest on energies at 0 K in r²SCAN, by our DFT code, of the elements, the host and any competing phases, each relaxed within its symmetry and searched for lower magnetic states in small cells. Those phases were picked from lists of known and predicted crystals by earlier calculations and learned potentials' estimates, so one may have been missed. Unmeasured cells that seem to be only the host with a little of the guest weren't counted.", "The formation energy depends only on the difference between the two chemical potentials, and other pairs may give the same.", "The potentials depend on a compound of which our lists have no measured structure. If it isn't really so stable, the defect would usually cost less.", "Only the nearest neighbours are listed, so longer bonds may be left out."], "on HSE06": ["Our DFT code then relaxed the perfect cell and five of the defect's structures in HSE06, on the same lattice. The perfect cell's atoms moved by up to 0.02 Å, which gained 0.13 eV, and the defect's structures were given the same moves beforehand. The valence-band top and the gap of 3.31 eV are HSE06's by our DFT code for the crystal's own cell, whose atoms were relaxed likewise, but on a k-mesh and with its symmetry kept. That widened the gap by 0.04 eV.", "At each structure's end our DFT code searched for a lower electronic state, with the net spin free. The atoms were held in that search, so it can miss a state that is lower only once they have moved. For the states that count it found none more than 0.03 eV lower.", "At a charge of +1 the defect was also relaxed from the structure and spin that it has in DD-RSH-CAM, which gave no clearly lower state that it holds tightly.", "With r²SCAN, VASP also relaxed the states that are stable or nearly so in a larger supercell, of 280 atoms whose images lie 16.2 Å apart, and corrected them likewise. That changed their energies by −0.03 eV at +2, −0.01 eV at +1 and 0.00 eV at 0. HSE06 wasn't run in that cell, and its energies at those charges are given the same changes. Any other charge takes the change of the nearest one that was repeated without a trapped carrier. Where its own hole is spread and not trapped, that state takes the change of the one without it.", "Its levels in HSE06 aren't settled, since the study in r²SCAN, with self-interaction taken out, traps a hole on it, and the hybrid binds it less than that study does, and by under 0.6 eV if at all, starting from a structure from that study.", "Counting from the valence-band top, the study from r²SCAN's energies, in HSE06's gap of 3.27 eV on r²SCAN's structure, has (+1/0) at 0.54 eV. That study's energy at a charge of +1 isn't plain r²SCAN's, whose self-interaction tends to spread a carrier. The trapped hole's energy is taken from its orbital, as calculated in the same structure without that carrier. Not all of that study's levels are settled.", "These further numbers aren't settled. By HSE06's own states, at +2, +1 and 0, the metastable (+1/0) lies 0.14 eV above the valence-band top, and (+2/0) lies 0.41 eV above the valence-band top."], "on DD-RSH-CAM": ["Our DFT code then relaxed the perfect cell and four of the defect's structures in DD-RSH-CAM, on the same lattice. The perfect cell's atoms moved by up to 0.04 Å, which gained 0.55 eV, and the defect's structures were given the same moves beforehand. The valence-band top and the gap of 4.78 eV are DD-RSH-CAM's by our DFT code for the crystal's own cell, whose atoms were relaxed likewise, but on a k-mesh and with its symmetry kept. That widened the gap by 0.08 eV. DD-RSH-CAM's share of exact exchange falls from 100% at short range to 24% at long range, which is the inverse of the crystal's electronic permittivity, and is half way between at 0.3 Å.", "The study in r²SCAN has these doubts. A hole traps itself beside it by 0.54 eV, and in the perfect crystal by 0.42 eV, so the defect hardly binds it, and the energy and levels at a charge of +1 aren't counted. The hybrid started only from its structures, so a level beside a charge of +1 isn't settled here either.", "At each structure's end our DFT code searched for a lower electronic state, with the net spin free. The atoms were held in that search, so it can miss a state that is lower only once they have moved. For the states that count it found none more than 0.03 eV lower.", "With r²SCAN, VASP also relaxed the states that are stable or nearly so in a larger supercell, of 280 atoms whose images lie 16.2 Å apart, and corrected them likewise. That changed their energies by −0.03 eV at +2, −0.01 eV at +1 and 0.00 eV at 0. DD-RSH-CAM wasn't run in that cell, and its energies at those charges are given the same changes. Any other charge takes the change of the nearest one that was repeated without a trapped carrier. Where its own hole is spread and not trapped, that state takes the change of the one without it.", "As the Fermi level rises through the gap, the defect's charge seems to go from +2 to 0. (+2/0) isn't settled, and came out 1.49 eV above the valence-band top and 3.29 eV below the conduction-band bottom. It takes more than one electron at once (negative U), and there the charge +1 lies 0.16 eV higher. No negative state was found to be stable in the gap.", "Counting from the valence-band top, the study from r²SCAN's energies, in HSE06's gap of 3.3 eV, has (+1/0) at 0.54 eV. That puts (+1/0) 2.73 eV below HSE06's conduction-band bottom. That study's energy at a charge of +1 isn't plain r²SCAN's, whose self-interaction tends to spread a carrier. The trapped hole's energy is taken from its orbital, as calculated in the same structure without that carrier. Not all of that study's levels are settled.", "At a charge of 0, it has 6 O at 1.86 to 2.11 Å, where Sn had 6 O at 2.01 to 2.09 Å. At a charge of +2, it has 6 O at 1.86 to 1.99 Å, where Sn had 6 O at 2.01 to 2.09 Å, and lies 0.3 Å off the site, and 2 O atoms have moved 0.8 Å off their sites, and two O have formed a bond of 1.45 Å.", "The defect's own relaxation in DD-RSH-CAM gained 0.07 eV at +2, 0.83 eV at +1 and 0.02 eV at 0. With self-interaction taken out, the study in r²SCAN traps a hole 0.54 eV from the valence-band top, at a charge of +1. Methods can differ by half an eV or more on such a carrier, even on one structure.", "The following capture's numbers are only for information, and aren't settled, since one of its two states isn't counted as stable. At a charge of +2 the defect can capture an electron from the conduction-band bottom, which frees 3.13 eV. Its luminescence isn't settled, since with the atoms held the charge of +1 didn't stay on the defect, so these numbers are only for information. The atoms then move, by 7.2 amu^½ Å in mass-weighted distance, and give 3.23 eV to phonons, which is more than that, so it gives off no light. Of that relaxation, 0.25 eV is the correction for the cell's size, mostly for the ions' polarisation beyond it. The motion and its forces are only those within the cell. By the forces that set off that motion, the phonons' mean energy is 3 meV, and so the Huang–Rhys factor is 1128. The two states' parabolas cross 0.00 eV up, which is the classical barrier to capture without light. Any error in DD-RSH-CAM's gap passes into these energies. This capture is at the level (+2/+1), 1.65 eV above the valence-band top and 3.13 eV below the conduction-band bottom. That isn't among the levels above, since the state at a charge of +1 misses being stable by 0.16 eV where it comes nearest. In that state, with one unpaired electron and 84% of the atoms' spin on one O, it has 5 O at 1.79 to 2.06 Å, where Sn had 6 O at 2.01 to 2.09 Å (of which 1 O is now 2.30 Å away).", "Where Ti has a partly filled d or f shell, its levels are less sure, since its starting structures and spins come from semilocal functionals, and a hybrid too can misplace such a shell.", "In our tests on oxides of Zn, Cd or main-group metals, DD-RSH-CAM's gap was usually wider than the measured one, in nine of them by 0.7 eV on average. So this gap may be too wide, and levels may lie nearer one edge or both than is given.", "At a charge of +2, some of the holes are in a bond between the host's own O atoms. In DD-RSH-CAM the lowest such bond that we found in the perfect crystal, calculated likewise, has its own level (+2/0) 1.11 eV above the valence-band top.", "This Ti has no valence electron left to give once the defect's charge is 0, so at +2 the further holes are on the host's atoms.", "Only the nearest neighbours are listed, so longer bonds may be left out."]}, "run_times": ["HSE06 single point, with a search for lower states, in our DFT code (112 atoms): 18 s on one H100.", "HSE06 relaxation, with a search for lower states, in our DFT code (112 atoms): 21 s on one H200.", "HSE06 band edges of the host in our DFT code (28 atoms): 30 s on 16 vCPUs (AMD EPYC).", "HSE06 relaxation of the host's own cell in our DFT code (28 atoms): 87 s on 8 vCPUs (AMD EPYC).", "HSE06 band edges of the host in our DFT code (28 atoms): 61 s on 8 vCPUs (AMD EPYC).", "HSE06 relaxation, with a search for lower states, in our DFT code, 5 runs (112 atoms): 720 to 3,088 s each on 16 vCPUs (Intel Xeon).", "DD-RSH-CAM single point, with a search for lower states, in our DFT code, 2 runs (112 atoms): 419 to 3,186 s each on 16 vCPUs (AMD EPYC).", "DD-RSH-CAM relaxation, with a search for lower states, in our DFT code, 5 runs (112 atoms): 544 to 12,926 s each on 16 vCPUs (AMD EPYC, Intel Xeon).", "DD-RSH-CAM band edges of the host in our DFT code (28 atoms): 41 s on 16 vCPUs (AMD EPYC).", "DD-RSH-CAM relaxation of the host's own cell in our DFT code (28 atoms): 169 s on 8 vCPUs (Intel Xeon).", "DD-RSH-CAM band edges of the host in our DFT code (28 atoms): 123 s on 8 vCPUs (AMD EPYC).", "r²SCAN single point, with a search for lower states, in our DFT code, 3 runs (112 atoms): 43 to 63 s each on 16 vCPUs (AMD EPYC, Intel Xeon).", "r²SCAN single point of a reference in our DFT code, 2 runs (2 atoms): 3 to 6 s each on 8 vCPUs (AMD EPYC)."]}